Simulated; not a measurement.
{"formula": "CaPdTe", "space_group": "P6_3mc", "property": "Bader charges", "method": {"name": "r²SCAN, with Bader's analysis of the density", "program": "our DFT code", "known_error": "In our tests on over 100 crystals, our DFT code's and VASP's mean charges of an element differed by 0.01 e in the median, and by about 0.3 e at most, in perchlorates, where our DFT code's match a calculation with all the electrons."}, "notes": ["A Bader charge is not an oxidation state: in a salt it's usually smaller, and in an alloy it also counts how the atoms share the space.", "Our own script averages the atoms' charges, and gives any maximum of the density on a bond between two like atoms of a non-metal or metalloid to those atoms.", "Electrons between the atoms, as in an electride, count as an atom's unless the density has a maximum there.", "The values leave out spin–orbit coupling."], "caution": "The crystal's structure or ground state is in some doubt; see the notes after the results.", "structure": {"cell": {"a": 4.58, "c": 7.958}, "sites": [["Ca", "2a", 0, 0, 0], ["Pd", "2b", "1/3", "2/3", 0.2454], ["Te", "2b", "1/3", "2/3", 0.752]], "relaxed_in": "r²SCAN", "starting_structure": "a calculated one from the Alexandria database"}, "values": {"mean_charges_e": {"Ca": 1.46, "Pd": -0.66, "Te": -0.8}, "mean_basin_volumes_Å3": {"Ca": 14.3, "Pd": 24.7, "Te": 33.3}}, "ground_state": {"method": "r²SCAN", "program": "our DFT code", "energy_above_hull_meV_per_atom": 79, "magnetic_order": "none"}, "notes_on_the_results": {"notes": ["The remaining notes are on the crystal's structure and ground state.", "The ground state's bands, in r²SCAN, touch or overlap only slightly, and that functional can close a real gap."]}, "run_times": {"this_property": ["Our DFT code, r²SCAN single point with Bader charges (6 atoms, 847 k-points): 16 s on 4 vCPUs (AMD EPYC)."]}}